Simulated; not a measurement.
{"reaction": "SbCl2Br → SbCl2 + Br", "what": "Loss of Br from bromodichloroantimony as a radical, in the gas", "about": "Each species is calculated as one uncharged molecule in vacuum, in its lowest form found, whatever its form in a real solid, liquid or vapour. Molecules are chosen to fill series, and some have never been made.", "series": ["Loss of Br from MCl2Br as a radical, in the gas", "Loss of X from SbCl2X as a radical, in the gas", "Loss of Br from SbBrZ2 as a radical, in the gas"], "method": {"program": "The DFT code, in Gaussian basis sets, with all electrons and scalar relativity (X2C).", "structures": "Shapes, conformers and spins were searched with the learned potential OrbMol-v2. The lowest few of each spin were then relaxed in PBE0-D3(BJ), which also gave the harmonic vibrations. That used x2c-TZVPPall on C and H, and the energies' basis on other atoms.", "energies": "Single points on those structures, each with a search for lower electronic states, in x2c-TZVPPall (quadruple zeta from K on) with added diffuse functions, and with no counterpoise correction. Open shells are unrestricted, and so is a singlet where that lowers it. Each species has the spin that is lowest in ωB97M-V, which is the main method. ωB97M(2) is a double hybrid.", "CCSD(T)": "On restricted Hartree–Fock orbitals, in x2c-TZVPPall, plus MP2's change on going to x2c-QZVPPall with added diffuse functions. Hf to Hg instead have cc-pwCVTZ-PP and cc-pwCVQZ-PP, with core potentials. The valence is correlated, with any shells just under it, and the rest is frozen. It isn't extrapolated to a complete basis.", "thermal_terms": "An ideal gas at 1 bar, of rigid rotors with PBE0-D3(BJ)'s unscaled harmonic vibrations. The entropy of modes under about 100 cm⁻¹ is damped by Grimme's formula. Only one conformer counts, so entropies and free energies of floppy molecules are rough. All the methods share these terms, and the spin–orbit shift.", "charges_and_bond_orders": "Intrinsic charges and spin populations come from the DFT code's own form of intrinsic atomic orbitals, and bond orders are Wiberg–Mayer indices in similar orbitals.", "spin_orbit_coupling": "Its shift is that of self-consistent two-component PBE0, in a triple-zeta basis with spin–orbit core potentials on heavy atoms. A light degenerate radical has its first-order lowering instead, and a free F, Cl or Br atom has its hydride's shift plus that lowering (an atom's from the DFT code's built-in PBE atom)."}, "check_against_measurements": "On 36 measured main-group bond enthalpies (nearly all to H, halogens or alkyls, and none of them to Ga or In), ωB97M-V is off by a mean of 10 kJ/mol (3.1%), and passes the marks that were set beforehand. Its changes between like molecules are 18% off, and 40 of the 40 clear ones have the right sign. The other methods' mean errors are PBE0-D3(BJ) 4.7% on 39, r²SCAN-D4 5.4% on 39, ωB97M(2) 3.3%, CCSD(T) 3.3% on 38. Cases that the two ωB97M functionals were probably fitted to don't count for those.", "check_of_the_search": "Of 139 random reactions that were searched again, with 2.5 times the effort and other random starts, 0 of 263 species and 2 of 32 saddles came out over 4 kJ/mol lower. The largest fall in a barrier was 41 kJ/mol (13%). The reaction enthalpies moved by a mean of 0.1 kJ/mol (0.04%). That leaves out 1 whose repeat hadn't ended.", "products_less_reactants": {"enthalpy_at_298_K_kJ_per_mol": {"ωB97M-V": 261.0, "PBE0-D3(BJ)": 274.5, "r²SCAN-D4": 277.0, "ωB97M(2)": 273.6, "CCSD(T)": 268.5}, "agreement": "The 5 values agree on its sign. They span 16 kJ/mol, or 6% of ωB97M-V's.", "its_parts_kJ_per_mol": {"ωB97M-V electronic energy": 279.2, "spin–orbit shift": -16.6, "PBE0-D3(BJ) zero-point energy": -2.8, "heating to 298 K": 1.2}, "PBE0-D3(BJ)_entropy_at_298_K_J_per_mol_K": 127, "ωB97M-V_Gibbs_energy_at_1_bar_kJ_per_mol": {"298 K": 223, "500 K": 197, "700 K": 170}, "D3(BJ)_dispersion's_part_of_PBE0's_value_kJ_per_mol": 7.8}, "the_broken_bond_in_PBE0-D3(BJ)": {"ligand": "Br", "distances_Å": {"Sb–Br": 2.489}, "bond_order": 0.92, "relaxed_force_constant_N_per_m": 183, "ligand's_intrinsic_charge_e": -0.29, "ligand's_Bader_charge_e": -0.46, "electronic_energy_to_part_the_unrelaxed_fragments_kJ_per_mol": 292, "their_relaxation_afterwards_kJ_per_mol": {"the rest": 0, "the ligand": 0}}, "ceilings_on_the_rate": {"method": "A rough ceiling, as no path was searched: the equilibrium constant, times the rate at which the two products would rejoin if every collision of hard spheres 5 Å across did so, and at most kT/h. A barrier to rejoining, a change of spin or the need to line up makes the real rate lower, perhaps by powers of ten. It's the forward rate alone, in the high-pressure limit, so a small molecule at a reactor's pressure can be far slower, and a surface far faster. The rates aren't checked against measurements, and an error of 10 kJ/mol changes one 8-fold at 300 °C. The methods share their entropies, whose error can be tenfold too, and isn't in the spread.", "200 °C": {"log10_of_the_rate_per_s": {"ωB97M-V": -12.4, "PBE0-D3(BJ)": -13.9, "r²SCAN-D4": -14.2, "ωB97M(2)": -13.8, "CCSD(T)": -13.2}, "spread_across_methods_in_powers_of_ten": 1.8, "in_ωB97M-V": {"set_by": "the products' parting", "ΔH_kJ_per_mol": 260, "log10_of_the_prefactor_of_exp(−ΔH/RT)_per_s": 16.4}}, "300 °C": {"log10_of_the_rate_per_s": {"ωB97M-V": -7.4, "PBE0-D3(BJ)": -8.6, "r²SCAN-D4": -8.8, "ωB97M(2)": -8.5, "CCSD(T)": -8.1}, "spread_across_methods_in_powers_of_ten": 1.5, "in_ωB97M-V": {"set_by": "the products' parting", "ΔH_kJ_per_mol": 260, "log10_of_the_prefactor_of_exp(−ΔH/RT)_per_s": 16.3}}, "400 °C": {"log10_of_the_rate_per_s": {"ωB97M-V": -3.9, "PBE0-D3(BJ)": -4.9, "r²SCAN-D4": -5.1, "ωB97M(2)": -4.8, "CCSD(T)": -4.5}, "spread_across_methods_in_powers_of_ten": 1.2, "in_ωB97M-V": {"set_by": "the products' parting", "ΔH_kJ_per_mol": 260, "log10_of_the_prefactor_of_exp(−ΔH/RT)_per_s": 16.3}}}, "species": [{"species": "SbCl2Br", "name": "bromodichloroantimony", "formula": "BrCl2Sb", "spin": "singlet", "starts_relaxed": {"by the learned potential": 16, "by DFT, until clearly higher": 3}, "in_PBE0-D3(BJ)": {"bonds_to_the_centre": [{"ligand": "Cl", "count": 2, "distances_Å": {"Sb–Cl": 2.336}, "bond_order": 0.86, "relaxed_force_constant_N_per_m": 215, "ligand's_intrinsic_charge_e": -0.36}, {"ligand": "Br", "count": 1, "distances_Å": {"Sb–Br": 2.489}, "bond_order": 0.92, "relaxed_force_constant_N_per_m": 183, "ligand's_intrinsic_charge_e": -0.29}], "angles_degrees": {"Br–Sb–Cl": [98], "Cl–Sb–Cl": [97]}, "centre's_charge_e": {"intrinsic": 1.01, "Bader": 1.53}, "dipole_moment_D": 2.37, "highest_filled_level_eV": -8.38, "orbital_gap_eV": 6.26, "zero_point_energy_kJ_per_mol": 8.0, "entropy_at_298_K_J_per_mol_K": 358, "strongest_harmonic_infrared_bands_[cm⁻¹,km/mol]": [[109, 1], [137, 2], [257, 38], [359, 77], [374, 41]], "atoms_Å": "Sb 0.000 0.000 0.000; Cl 1.935 -1.121 -0.674; Cl 0.987 2.077 0.412; Br -0.073 -0.819 2.349"}}, {"species": "SbCl2", "name": "antimony dichloride", "formula": "Cl2Sb", "spin": "doublet", "⟨S²⟩_in_ωB97M-V": 0.754, "starts_relaxed": {"by the learned potential": 8, "by DFT, until clearly higher": 3}, "in_PBE0-D3(BJ)": {"bonds_to_the_centre": [{"ligand": "Cl", "count": 2, "distances_Å": {"Sb–Cl": 2.336}, "bond_order": 0.94, "relaxed_force_constant_N_per_m": 220, "ligand's_intrinsic_charge_e": -0.35}], "angles_degrees": {"Cl–Sb–Cl": [98]}, "centre's_charge_e": {"intrinsic": 0.7, "Bader": 1.08}, "centre's_intrinsic_spin_population": 0.9, "dipole_moment_D": 2.43, "highest_filled_level_eV": -6.36, "orbital_gap_eV": 3.0, "zero_point_energy_kJ_per_mol": 5.2, "entropy_at_298_K_J_per_mol_K": 310, "strongest_harmonic_infrared_bands_[cm⁻¹,km/mol]": [[126, 2], [361, 79], [379, 32]], "atoms_Å": "Sb 0.000 0.000 0.000; Cl 1.176 -1.853 0.801; Cl -2.117 -0.566 0.812"}}, {"species": "Br", "name": "bromine atom", "formula": "Br", "smiles": "[Br]", "spin": "doublet", "⟨S²⟩_in_ωB97M-V": 0.752}], "run_times": ["search over shapes, conformers and spins, with the learned potential OrbMol-v2, 2 runs (3 to 4 atoms): 16 to 19 s each on 4 vCPUs (AMD EPYC).", "PBE0-D3(BJ) relaxations and vibrations, in the DFT code, 3 runs (1 to 4 atoms): 7 to 267 s each on 4 vCPUs (AMD EPYC, Intel Xeon).", "single points in four functionals, with PBE0's charges and bond orders, in the DFT code, 3 runs (1 to 4 atoms): 12 to 88 s each on 4 vCPUs (AMD EPYC, Intel Xeon).", "PBE0 single points without and with spin–orbit coupling, in the DFT code, 3 runs (2 to 4 atoms): 3 to 18 s each on 4 vCPUs (AMD EPYC).", "CCSD(T) in a triple-zeta basis, and MP2 in a quadruple-zeta one, in the DFT code, 2 runs (3 to 4 atoms): 17 to 30 s each on 8 vCPUs (AMD EPYC).", "CCSD(T) in a triple-zeta basis, and MP2 in a quadruple-zeta one, in the DFT code (1 atoms): 4 s on 4 vCPUs (AMD EPYC).", "PBE0-D3(BJ) single points of the two unrelaxed fragments, in the DFT code (3 atoms): 8 s on 4 vCPUs (AMD EPYC)."]}